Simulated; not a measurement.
{"formula": "K4RaH6", "space_group": "Cmcm", "property": "spin–orbit splittings at the band edges", "method": {"name": "r²SCAN with spin–orbit coupling", "program": "dft", "known_error": "In our tests on 11 semiconductors with no atom heavier than tellurium, r²SCAN's split-off energies were typically 5% under the measured ones (in Carrier and Wei, arXiv:cond-mat/0403409), while its gaps are usually too narrow, and its spin splittings have had only one test against measurement (Sakano et al., arXiv:1205.3005)."}, "notes": ["The bands, and so the gap, were made self-consistent with spin–orbit coupling, with no atom moved.", "The crystal has an inversion, which with time reversal keeps every level twofold, so no band's spins are split.", "Coordinates of k are in the reciprocal axes of the conventional cell.", "The remaining notes are on the crystal's structure and ground state.", "Nearly all the compounds of Ra from which the hull is built are copies of like elements' compounds, so a missing competing phase is likelier than usual.", "The gap in r²SCAN is typically 20 to 30% too narrow, by our tests."], "structure": {"cell": {"a": 3.988, "b": 13.189, "c": 19.064}, "sites": [["K", "8f", 0, 0.0906, 0.1346], ["K", "8f", 0, 0.3615, 0.0433], ["Ra", "4c", 0, 0.834, 0.25], ["H", "4a", 0, 0, 0], ["H", "4c", 0, 0.196, 0.25], ["H", "8f", 0, 0.2671, 0.5969], ["H", "8f", 0, 0.4404, 0.1706]], "relaxed_in": "r²SCAN", "starting_structure": "a guess, made by putting other elements into another crystal's structure, with its cell estimated from like compounds, by learned potentials and a fit to DFT's volumes"}, "values": {"r²SCAN_gap_without_the_coupling_eV": 3.21, "r²SCAN_gap_with_the_coupling_eV": 3.2, "valence_top_at": "near k = (0.42, 0.99, 0)", "conduction_bottom_at": "Γ", "valence_spin_splitting_meV": 0, "valence_spin_splitting_coefficient_α_eV_Å": 0, "conduction_spin_splitting_meV": 0, "conduction_spin_splitting_coefficient_α_eV_Å": 0}, "ground_state": {"method": "r²SCAN", "program": "dft", "energy_above_hull_meV_per_atom": 36, "magnetic_order": "none"}, "notes_on_the_results": {"notes": ["Without the coupling, neither edge is a threefold level that lies clear of the other bands, so no split-off energy is given."]}, "run_times": {"this_property": ["r²SCAN+SOC single point with band energies (22 atoms, 24 k-points, with a search for the band edges over many further k-points): 9.1 min on 16 vCPUs (Intel Xeon)."]}}